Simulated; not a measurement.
{"formula": "(NO2)AsF6", "space_group": "C2/m", "property": "phonon spectrum", "method": {"name": "harmonic phonons by finite displacements in r²SCAN+rVV10", "program": "Our DFT code for the forces and phonopy 4.13 for the interpolation, with our own scripts for the force constants and sums", "known_error": "In our tests of r²SCAN, 11 of 136 crystals with a measured structure had an imaginary mode, and in 7 crystals whose lowest mode was at 20i to 73i cm⁻¹, VASP's lay within 9 cm⁻¹ of it."}, "notes": ["The LO–TO splitting is from Born charges and ε∞ found by perturbation theory in our DFT code with r²SCAN.", "The optical frequencies at Γ are without the shift of the longitudinal modes.", "The zone's boundary is listed only where a wave doubles the cell.", "The low modes, which move whole molecules or free atoms against one another, weren't tested against measurement.", "A negative frequency is an imaginary one.", "Wavevectors q are in the reciprocal axes of the conventional cell.", "The remaining notes are on the crystal's structure and ground state.", "In a crystal of molecules, the gap in r²SCAN+rVV10 was typically 35 to 45% narrower than by G₀W₀ in our tests."], "caution": "Some of these results are doubtful; see the notes after them.", "structure": {"cell": {"a": 6.436, "b": 7.062, "c": 5.337, "beta": 98.92}, "sites": [["As", "2a", 0, 0, 0], ["N", "2d", 0, 0.5, 0.5], ["O", "4i", 0.3421, 0, 0.5614], ["F", "4i", 0.2733, 0, 0.0439], ["F", "8j", -0.005, 0.1729, 0.7668]], "relaxed_in": "r²SCAN+rVV10", "starting_structure": "a calculated one from the Materials Project"}, "values": {"has_imaginary_modes": null, "highest_frequency_cm-1": 2465, "optical_frequencies_at_gamma_cm-1": [-10, 73, 86, 97, 126, 126, 158, 179, 237, 255, 269, 363, 365, 366, 370, 371, 392, 555, 556, 566, 593, 674, 675, 681, 688, 1432, 2446], "highest_longitudinal_frequency_at_gamma_cm-1": 2465, "frequencies_at_zone_boundary_cm-1": {"q = (0, 0, 1/2)": [-19, 15, 41, 83, 83, 100, 117, 129, 134, 169, 175, 237, 253, 270, 357, 362, 364, 369, 372, 419, 548, 563, 575, 604, 666, 674, 678, 738, 1433, 2446], "q = (1/2, 1/2, 0)": [-12, 50, 59, 73, 82, 91, 99, 126, 138, 162, 171, 235, 241, 266, 354, 366, 367, 373, 391, 404, 545, 555, 581, 600, 674, 674, 676, 732, 1433, 2457], "q = (1, 0, 0)": [24, 50, 75, 77, 84, 101, 110, 125, 139, 149, 172, 227, 235, 258, 348, 363, 376, 386, 391, 395, 556, 559, 593, 593, 672, 673, 691, 699, 1435, 2457], "q = (1/2, 1/2, 1/2)": [40, 66, 71, 82, 100, 101, 101, 126, 132, 158, 169, 232, 240, 267, 350, 362, 364, 375, 394, 403, 555, 560, 585, 594, 664, 672, 699, 707, 1433, 2452], "q = (1, 0, 1/2)": [61, 68, 75, 94, 95, 99, 120, 133, 137, 154, 174, 222, 235, 262, 348, 354, 374, 386, 388, 402, 546, 574, 591, 600, 671, 677, 683, 694, 1435, 2456]}, "dispersion_cm-1": {"(ζ, 0, 0)": {"ζ = 0": [-10, 0, 0, 0, 73, 86, 120, 126, 126, 164, 179, 237, 255, 269, 363, 365, 366, 370, 392, 402, 555, 559, 566, 593, 675, 679, 681, 729, 1432, 2462], "ζ = 1/12*": [-12, 7, 13, 17, 73, 85, 121, 126, 127, 163, 178, 237, 255, 269, 363, 363, 368, 370, 392, 402, 555, 558, 568, 593, 675, 679, 682, 728, 1432, 2462], "ζ = 1/2": [39, 39, 61, 68, 73, 77, 115, 125, 133, 160, 170, 235, 244, 265, 353, 362, 372, 384, 391, 397, 549, 557, 581, 593, 674, 677, 689, 715, 1433, 2460], "ζ = 1": [24, 50, 75, 77, 84, 101, 110, 125, 139, 149, 172, 227, 235, 258, 348, 363, 376, 386, 391, 395, 556, 559, 593, 593, 672, 673, 691, 699, 1435, 2457]}, "(0, ζ, 0)": {"ζ = 0": [-10, 0, 0, 0, 73, 86, 97, 126, 153, 158, 179, 237, 255, 269, 363, 365, 370, 371, 392, 392, 555, 556, 566, 601, 674, 675, 688, 733, 1432, 2446], "ζ = 1/6*": [-15, 7, 28, 30, 74, 86, 98, 126, 151, 158, 178, 236, 253, 268, 362, 363, 371, 374, 392, 392, 552, 559, 567, 601, 675, 675, 688, 731, 1433, 2447], "ζ = 1/2": [8, 39, 61, 66, 81, 96, 101, 124, 136, 156, 176, 235, 241, 264, 354, 364, 373, 381, 391, 393, 549, 563, 574, 600, 674, 676, 686, 719, 1434, 2451], "ζ = 1": [24, 50, 75, 77, 84, 101, 110, 125, 139, 149, 172, 227, 235, 258, 348, 363, 376, 386, 391, 395, 556, 559, 593, 593, 672, 673, 691, 699, 1435, 2457]}, "(0, 0, ζ)": {"ζ = 0": [-10, 0, 0, 0, 73, 86, 98, 126, 126, 179, 185, 237, 255, 269, 363, 365, 366, 370, 371, 419, 555, 560, 566, 593, 675, 681, 681, 735, 1432, 2448], "ζ = 1/4*": [-20, 16, 26, 67, 80, 90, 102, 128, 129, 174, 182, 237, 254, 269, 360, 364, 365, 369, 371, 419, 553, 559, 572, 597, 674, 674, 680, 736, 1433, 2447], "ζ = 1/3": [-22, 19, 33, 82, 84, 87, 109, 129, 131, 171, 180, 237, 253, 270, 359, 363, 364, 369, 371, 419, 550, 561, 574, 600, 671, 674, 679, 737, 1433, 2446], "ζ = 1/2": [-19, 15, 41, 83, 83, 100, 117, 129, 134, 169, 175, 237, 253, 270, 357, 362, 364, 369, 372, 419, 548, 563, 575, 604, 666, 674, 678, 738, 1433, 2446]}}, "density_of_states": {"bin_width_cm-1": 200, "percent_of_modes": [36, 28, 15, 14, 0, 0, 0, 3, 0, 0, 0, 0, 3], "percent_imaginary": 0.2}, "mean_frequency_cm-1": null, "zero_point_energy_meV_per_atom": null, "vibrational_entropy_J_per_K_mol_atoms": null, "isochoric_heat_capacity_J_per_K_mol_atoms": null}, "ground_state": {"method": "r²SCAN+rVV10", "program": "our DFT code", "energy_above_hull_meV_per_atom": 0, "magnetic_order": "none"}, "notes_on_the_results": {"notes": ["The force constants are from frozen waves at 10 distinct wavevectors, on a superlattice that is at least 10 Å across. One more wave was calculated, where the interpolation was imaginary. 2 further waves were calculated apart, and the interpolation doesn't use them.", "It isn't settled whether any mode is imaginary. The lowest calculated mode is 22i cm⁻¹ at q = (0, 0, 1/3). That mode's stiffness is within the calculation's noise of zero. It has 61% of its kinetic energy on F, 23% on As and 15% on O, and moves the atoms mostly along b. F moves furthest.", "The sums over the modes don't count as values, since they need every mode to be real, which is in doubt. With every imaginary mode, which is 0.2% of all, taken as a real one of the same size, the sums over the zone give a mean frequency of 434 cm⁻¹, a zero-point energy of 80.7 meV per atom, and at 298 K an entropy of 23.4 and a heat capacity of 18.3 J/(K·mol of atoms). The lowest gap in the spectrum runs from 185 to 222 cm⁻¹.", "The dispersion's lines are in the reciprocal axes of the conventional cell, and run from Γ up to the wave that doubles the primitive cell. A point with * is interpolated, which is least sure for the lowest branches, and can make a real mode imaginary. At ζ = 0 the longitudinal modes have their shift for that direction. Here the interpolation may well make the lowest modes too soft.", "The remaining notes are on the crystal's structure and ground state.", "The crystal's relaxation moved far from the starting structure."]}, "run_times": {"this_property": ["Our DFT code, r²SCAN+rVV10 single point, 26 runs (10 atoms): from 11 s to 23 s (both of those: 96 k-points) on 4 vCPUs (Intel Xeon), summing to 7.9 min.", "Our DFT code, r²SCAN+rVV10 single point, 152 runs: from 6 s (20 atoms, 48 k-points) to 53 s (80 atoms, 15 k-points) on 16 vCPUs, summing to 34 min.", "Our DFT code, r²SCAN DFPT permittivity and Born charges with their ground state (10 atoms, 75 k-points, further k-points of its own for the field's response): 12 s on 4 vCPUs (AMD EPYC 9R45).", "phonopy, phonon spectrum and thermal properties from given force constants (10 atoms): 4 s on 4 vCPUs (AMD EPYC).", "phonopy, phonon density of states from given force constants (10 atoms): 3 s on 4 vCPUs (AMD EPYC).", "phonopy, phonon dispersion from given force constants (10 atoms): 2 s on 4 vCPUs (AMD EPYC).", "Together these used 9.5 vCPU-hours."]}}